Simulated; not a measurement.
{"formula": "Ta2OCl8", "space_group": "C2/m", "property": "refractive index and optical absorption", "method": {"name": "r²SCAN+rVV10 by independent particles, moved to HSE06's gap, without excitons, local fields, phonons or spin–orbit coupling", "program": "dft", "known_error": "In our tests on three crystals of molecules or rare-gas atoms the refractive index was 6 to 9% too high, partly because their relaxed cells are denser than the measured ones."}, "notes": ["The onsets rest on HSE06's gap, which is too narrow in such crystals, and leave out excitons, which lower a real edge and so take back much of that error, or reverse it. In our two tests, that gap lay 0.3 and 0.4 eV above the measured edge of absorption.", "Coordinates of k are in the reciprocal axes of the conventional cell.", "The remaining notes are on the crystal's structure and ground state.", "In a crystal of molecules, the gap in r²SCAN+rVV10 was typically 35 to 45% narrower than by G₀W₀ in our tests."], "caution": "Some of these results are doubtful; see the notes after them.", "structure": {"cell": {"a": 8.406, "b": 10.267, "c": 7.793, "beta": 102.01}, "sites": [["Ta", "4i", 0.1291, 0, 0.2316], ["O", "2a", 0, 0, 0], ["Cl", "4i", 0.2801, 0, 0.5199], ["Cl", "4i", 0.3562, 0, 0.1187], ["Cl", "8j", 0.0182, 0.1958, 0.2764]], "relaxed_in": "r²SCAN+rVV10", "starting_structure": "a calculated one from the Alexandria database"}, "values": {"refractive_index_at_long_wavelengths": 1.84, "electronic_permittivity": 3.38, "refractive_index_at_589_nm": 1.9, "refractive_index_at_589_nm_by_polarisation": {"at 20° from a": 1.85, "along b": 1.88, "at 32° from c": 1.97}, "birefringence_at_long_wavelengths": 0.091, "birefringence_at_589_nm": 0.117, "abbe_number": 19, "onset_of_direct_absorption_at_1_per_μm_eV": 4.2, "onset_above_band_gap_eV": 0.11, "onset_of_direct_absorption_at_10_per_μm_eV": 4.39, "direct_absorption_at_589_nm_per_μm": 0, "efficiency_of_an_ideal_solar_cell_0.5_μm_thick_by_direct_absorption_percent": 0.0}, "ground_state": {"method": "r²SCAN+rVV10", "program": "dft", "energy_above_hull_meV_per_atom": 75, "magnetic_order": "none"}, "notes_on_the_results": {"notes": ["Every transition is moved up by 0.87 eV, which makes the least direct gap 4.20 eV, as in HSE06. The band gap in HSE06 is 4.09 eV, and without phonons nothing is absorbed between the two.", "The transition across r²SCAN+rVV10's least direct gap, at a point near k = (0.51, 0, 0.39), is weak: its Kane energy 2|p|²/m is 0.14 eV, as a mean over polarisations. The first transition at that point whose mean Kane energy is 1 eV or more lies 0.74 eV higher.", "The polarisations' onsets lie close together: their spread, from where one reaches 1 per μm to where all do, is 0.08 eV.", "Up to 11 eV, the mean ε₂, smoothed by 0.1 eV, has peaks of 4.5 at 4.9 eV, 4.2 at 6.3 eV and 3.6 at 8.7 eV.", "Spin–orbit coupling, which is left out, narrows the least direct gap by 0.08 eV, and may move the onsets by as much."]}, "run_times": {"this_property": ["HSE06 single point with band energies (11 atoms, 18 k-points, bands at 6 k-points): 18 s on 16 vCPUs (Intel Xeon).", "r²SCAN+rVV10 single point with independent-particle optics (11 atoms, 60 k-points, 30-point k-mesh for the optics, 112 bands, k·p interpolation between the k-points): 84 s on 4 vCPUs (Intel Xeon).", "r²SCAN+rVV10 single point with independent-particle optics (11 atoms, 60 k-points, 1 k-point for the optics, 35 empty bands): 40 s on 4 vCPUs (Intel Xeon).", "Together these used 13 vCPU-minutes."]}}